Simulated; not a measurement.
{"formula": "Au3GaSi", "space_group": "Cmcm", "property": "plasma frequency and Fermi velocity", "method": {"name": "r²SCAN", "program": "The DFT code and BoltzTraP2 26.3.1", "known_error": "In our tests on 28 metals, its plasma frequencies missed the measured ones by 13% in the median and were mostly too high, most of all in the magnets Fe and FeSn, at 1.7 and 2.6 times the measured."}, "notes": ["BoltzTraP2 interpolated the bands from 984 irreducible k-points. The sums over the Fermi surface are at 300 K, without spin–orbit coupling. The plasma frequency is Drude's, unscreened. All electrons are taken to have one mean free path λ, which isn't calculated. Correlations that make electrons heavier are left out."], "values": {"plasma_frequency_eV": 4.08, "rms_fermi_velocity_1e5_m_per_s": 6.44, "resistivity_times_mean_free_path_1e-16_ohm_m2": 21.2, "lowest_plasma_frequency_eV": 3.11, "highest_plasma_frequency_eV": 5.31, "resistivity_times_mean_free_path_along_best_axis_1e-16_ohm_m2": 14.4, "resistivity_times_mean_free_path_along_worst_axis_1e-16_ohm_m2": 35.5}, "structure": {"cell": {"a": 7.049, "b": 16.037, "c": 4.358}, "sites": [["Au", "4c", 0, 0.0509, 0.25], ["Au", "8g", 0.1926, 0.3225, 0.25], ["Ga", "4c", 0, 0.7204, 0.25], ["Si", "4c", 0, 0.8872, 0.25]], "relaxed_in": "r²SCAN", "starting_structure": "a calculated one from the Alexandria database"}, "ground_state": {"method": "r²SCAN", "program": "dft", "energy_above_hull_meV_per_atom": 123, "magnetic_order": "none"}, "notes_on_the_results": {"notes": ["The plasma frequency is 5.31 eV along c, 3.47 along a and 3.11 along b, with a root mean square of 4.08. On their own k-mesh, these sums have 0.38 states per eV and atom at the Fermi level.", "The resistivity times λ is 14.4 × 10⁻¹⁶ Ω m² along c, 22.9 along a and 35.5 along b, with a harmonic mean of 21.2."]}, "run_times": {"this_property": ["r²SCAN single point with band energies, 7 runs (10 atoms, 192 k-points): from 13 s (bands at 65 k-points) to 60 s (bands at 984 k-points) on 16 vCPUs (Intel Xeon), summing to 2.9 min.", "BoltzTraP2, band interpolation and Boltzmann transport, 4 runs (10 atoms, 5 bands): from 7 s (65 irreducible k-points) to 11 s (984 irreducible k-points) on 4 vCPUs (AMD EPYC), summing to 34 s.", "Together these used 49 vCPU-minutes."]}}